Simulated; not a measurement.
{"material": "amorphous Y₂O₃ on Ga₂AsP", "family": "amorphous insulators on silicon, germanium and other cubic channels", "design": {"channel": "Ga2AsP", "host": "Y", "guest": null, "share": 0.4, "nitrogen": 0}, "what": "one periodic stack of amorphous Y₂O₃ and Ga₂AsP(001), with two interfaces", "formula": "Ga48Y48As20O84P20", "method": "A stack is periodic, with two abrupt interfaces on Ga₂AsP(001), and has no native oxide, interlayer, hydrogen or fixed charge. Both of the channel's faces end in Ga. The insulator has just enough extra anions to take the electrons of the faces' cut bonds. The channel is an unstrained, ordered cell of eight atoms, and not a random alloy. The insulator was melted and quenched between the faces by the learned potential PET-MAD, with every mass set to 25 u, under restraints that keep the channel whole, its back bonds free of anions, the anions apart and the film unpolarised. Then r²SCAN relaxed it for up to about eight steps at one k-point, with the channel's inner planes held, and lined up the two sides by the potentials at their atoms. The insulator's edges are medians over 6 cells of the glass alone, which PET-MAD quenched and r²SCAN relaxed. They are from PBE0 with 1/ε∞ of exact exchange, in one snapshot of PET-MAD's zero-point and 300 K vibrations. The channel's edges are HSE06's at r²SCAN's lattice, with the valence edge raised as spin–orbit coupling raises r²SCAN's. The code is our DFT code, but for the channel's lattice and spin–orbit shift and the glass's ε∞, which are VASP's.", "check_against_measurements": {"summary": "This method failed its check, against internal photoemission from one group on 12 channels and photoemission from seven groups on silicon. Between channels, a change in the insulator's conduction edge over the channel's valence edge was 0.68 eV off (root mean square), where 0.5 was allowed and predicting no change gives 0.70. A change of insulator was 0.69 eV off for electrons, against 0.64, and 0.87 for holes, against 0.92. Without silica, both were about twice as far off as predicting no change. Against internal photoemission, the conduction edges of insulators other than silica lay 0.5 eV too low on silicon, on average, and 0.5 eV too high on germanium. Barriers for holes were 0.7 eV too high on average, and Al₂O₃'s and HfO₂'s on silicon 0.9 to 2.3 eV too high. Nine of the alloy channels weren't compared, SiGe among them. The channel's gap, which the barrier for electrons subtracts, is unchecked, as are the density, the permittivity and the bonds.", "properties": {}}, "caveats": ["The potential feels no long-range field, and it sets where the ions near the interface end up, and so the interface's dipole. Melting eight pairs again in r²SCAN moved their mean barriers by up to 0.7 eV, and the standard errors leave that out.", "A stack has a gap if r²SCAN gives it over 0.3 eV at its one k-point. The others are averaged in, and the mean is unsound if they are the majority.", "By our own rule, a cell is partly crystallised if its cations' strongest Bragg peak is over half a perfect crystal's. Glassy ones have 0.15 to 0.4 of it, and some lie between.", "The hybrid's gaps of these glasses can miss those of real films by about 2 eV either way. Silica's is 9.9 eV against a measured 8.9 (Afanas'ev and Stesmans, 2000)."], "this_stack": {"electron_barrier_ev": 1.888, "hole_barrier_ev": 1.761, "r2scan_gap_at_one_k_point_ev": 1.687}, "mean_of_all_stacks": {"electron_barrier_ev": 1.359, "hole_barrier_ev": 2.289, "percent_with_a_gap": 100.0}, "partly_crystallised": false, "strongest_bragg_peak_of_the_cations": 0.244, "mean_atom_of_the_channel_faces": {"bonds_to_insulator_anions": 1.875, "bonds_to_insulator_cations": 0.0, "bonds_along_the_face": 0.0, "share_with_under_four_bonds": 0.125}, "largest_force_left_ev_angstrom": 0.054, "quench_ps": 13.8, "structure_from_learned_potential": {"lattice_angstrom": [[11.115, 0.0, 0.0], [0.0, 11.115, 0.0], [0.0, 0.0, 32.469]], "sites_fractional": [["Ga", 0.0672, 0.9921, 0.4346], ["Ga", 0.2182, 0.2483, 0.4318], ["Ga", 0.9583, 0.4604, 0.4306], ["Ga", 0.3101, 0.7736, 0.4348], ["Ga", 0.5164, 0.004, 0.4216], ["Ga", 0.7448, 0.2337, 0.4249], ["Ga", 0.5324, 0.5141, 0.4265], ["Ga", 0.742, 0.7314, 0.4357], ["P", 0.1132, 0.3742, 0.3869], ["As", 0.3732, 0.1372, 0.388], ["P", 0.1578, 0.8692, 0.3869], ["As", 0.3849, 0.6229, 0.3869], ["P", 0.6333, 0.3728, 0.3836], ["As", 0.8891, 0.1023, 0.3912], ["P", 0.6391, 0.8696, 0.386], ["As", 0.8762, 0.6242, 0.3894], ["Ga", 0.9986, 0.2416, 0.3442], ["Ga", 0.2521, 0.0059, 0.3424], ["Ga", 0.0117, 0.7526, 0.3455], ["Ga", 0.2441, 0.5003, 0.3442], ["Ga", 0.5053, 0.2535, 0.3425], ["Ga", 0.753, 0.0001, 0.3435], ["Ga", 0.5082, 0.7511, 0.3429], ["Ga", 0.7496, 0.5039, 0.3421], ["P", 0.125, 0.125, 0.2995], ["As", 0.375, 0.375, 0.2995], ["P", 0.125, 0.625, 0.2995], ["As", 0.375, 0.875, 0.2995], ["P", 0.625, 0.125, 0.2995], ["As", 0.875, 0.375, 0.2995], ["P", 0.625, 0.625, 0.2995], ["As", 0.875, 0.875, 0.2995], ["Ga", 0.0044, 0.0, 0.2567], ["Ga", 0.2456, 0.25, 0.2567], ["Ga", 0.0044, 0.5, 0.2567], ["Ga", 0.2456, 0.75, 0.2567], ["Ga", 0.5044, 0.0, 0.2567], ["Ga", 0.7456, 0.25, 0.2567], ["Ga", 0.5044, 0.5, 0.2567], ["Ga", 0.7456, 0.75, 0.2567], ["P", 0.125, 0.375, 0.214], ["As", 0.375, 0.125, 0.214], ["P", 0.125, 0.875, 0.214], ["As", 0.375, 0.625, 0.214], ["P", 0.625, 0.375, 0.214], ["As", 0.875, 0.125, 0.214], ["P", 0.625, 0.875, 0.214], ["As", 0.875, 0.625, 0.214], ["Ga", 0.0044, 0.25, 0.1712], ["Ga", 0.2456, 0.0, 0.1712], ["Ga", 0.0044, 0.75, 0.1712], ["Ga", 0.2456, 0.5, 0.1712], ["Ga", 0.5044, 0.25, 0.1712], ["Ga", 0.7456, 0.0, 0.1712], ["Ga", 0.5044, 0.75, 0.1712], ["Ga", 0.7456, 0.5, 0.1712], ["P", 0.125, 0.125, 0.1284], ["As", 0.375, 0.375, 0.1284], ["P", 0.125, 0.625, 0.1284], ["As", 0.375, 0.875, 0.1284], ["P", 0.625, 0.125, 0.1284], ["As", 0.875, 0.375, 0.1284], ["P", 0.625, 0.625, 0.1284], ["As", 0.875, 0.875, 0.1284], ["Ga", 0.9965, 0.0036, 0.0836], ["Ga", 0.2437, 0.2512, 0.0872], ["Ga", 0.997, 0.5081, 0.0865], ["Ga", 0.2446, 0.749, 0.0871], ["Ga", 0.498, 0.01, 0.0861], ["Ga", 0.7459, 0.2476, 0.0835], ["Ga", 0.5078, 0.4974, 0.0852], ["Ga", 0.7441, 0.7535, 0.0854], ["P", 0.1205, 0.376, 0.0462], ["As", 0.3749, 0.1466, 0.0404], ["P", 0.119, 0.8697, 0.0432], ["As", 0.3777, 0.6275, 0.0433], ["P", 0.6269, 0.3769, 0.0405], ["As", 0.8668, 0.1227, 0.0353], ["P", 0.6199, 0.8857, 0.0447], ["As", 0.8749, 0.6346, 0.0415], ["Ga", 0.9926, 0.2727, 0.0004], ["Ga", 0.2758, 0.9742, 0.0154], ["Ga", 0.0176, 0.7404, 0.9947], ["Ga", 0.2136, 0.5298, 0.0106], ["Ga", 0.5022, 0.2781, 0.991], ["Ga", 0.6953, 0.026, 0.9946], ["Ga", 0.4892, 0.776, 0.0035], ["Ga", 0.7698, 0.4835, 0.0003], ["O", 0.8433, 0.3474, 0.4531], ["O", 0.6934, 0.413, 0.6795], ["Y", 0.6137, 0.5065, 0.5209], ["Y", 0.5118, 0.4947, 0.6777], ["Y", 0.5303, 0.7594, 0.8358], ["O", 0.2751, 0.3173, 0.4806], ["O", 0.5861, 0.6228, 0.7242], ["O", 0.211, 0.3736, 0.803], ["Y", 0.7408, 0.3131, 0.8457], ["O", 0.593, 0.6824, 0.5489], ["O", 0.1247, 0.1783, 0.8704], ["O", 0.1387, 0.6862, 0.8355], ["Y", 0.0733, 0.7281, 0.7706], ["O", 0.9149, 0.3368, 0.8846], ["Y", 0.1802, 0.8302, 0.5301], ["O", 0.8543, 0.1602, 0.5235], ["O", 0.5558, 0.5036, 0.607], ["O", 0.9481, 0.8135, 0.9521], ["Y", 0.722, 0.8517, 0.6042], ["O", 0.4296, 0.6271, 0.7996], ["O", 0.2073, 0.5837, 0.7589], ["O", 0.5211, 0.8581, 0.6184], ["O", 0.6277, 0.4701, 0.8559], ["O", 0.0984, 0.3576, 0.5482], ["O", 0.6666, 0.7049, 0.8811], ["Y", 0.2047, 0.3936, 0.7353], ["O", 0.0104, 0.861, 0.6578], ["Y", 0.2457, 0.2766, 0.9174], ["O", 0.4033, 0.6418, 0.8818], ["O", 0.0597, 0.1191, 0.654], ["O", 0.1373, 0.9662, 0.7973], ["Y", 0.8146, 0.6222, 0.838], ["O", 0.7143, 0.5552, 0.954], ["O", 0.6956, 0.9424, 0.9465], ["O", 0.2528, 0.6976, 0.4809], ["O", 0.8242, 0.1862, 0.6989], ["O", 0.2905, 0.1889, 0.5931], ["O", 0.4296, 0.4246, 0.7401], ["Y", 0.6454, 0.2233, 0.6642], ["Y", 0.7595, 0.4729, 0.6143], ["O", 0.7832, 0.7916, 0.4867], ["Y", 0.1468, 0.4823, 0.608], ["O", 0.4241, 0.3715, 0.9531], ["O", 0.2801, 0.196, 0.7287], ["Y", 0.9377, 0.1434, 0.9035], ["O", 0.1149, 0.608, 0.9748], ["Y", 0.465, 0.2199, 0.7572], ["O", 0.2062, 0.8908, 0.8946], ["Y", 0.558, 0.8299, 0.508], ["O", 0.9238, 0.7806, 0.8182], ["Y", 0.883, 0.9657, 0.5094], ["Y", 0.3619, 0.8032, 0.9174], ["O", 0.4328, 0.884, 0.4532], ["Y", 0.5671, 0.0682, 0.908], ["O", 0.0091, 0.348, 0.7296], ["Y", 0.2658, 0.5502, 0.8309], ["O", 0.3868, 0.1075, 0.5235], ["O", 0.036, 0.8876, 0.4768], ["Y", 0.4422, 0.3245, 0.591], ["Y", 0.2818, 0.9917, 0.7485], ["O", 0.4917, 0.4348, 0.4738], ["O", 0.4509, 0.8646, 0.7444], ["Y", 0.2149, 0.8159, 0.6588], ["O", 0.9145, 0.6363, 0.897], ["Y", 0.9711, 0.2929, 0.6642], ["Y", 0.4422, 0.6779, 0.594], ["Y", 0.3727, 0.6856, 0.7357], ["O", 0.8172, 0.6719, 0.6082], ["Y", 0.551, 0.5426, 0.9132], ["O", 0.9539, 0.4723, 0.6327], ["O", 0.7834, 0.2786, 0.6124], ["Y", 0.5208, 0.9305, 0.6852], ["Y", 0.708, 0.1466, 0.5688], ["O", 0.1719, 0.36, 0.6613], ["Y", 0.264, 0.1809, 0.6608], ["O", 0.641, 0.3102, 0.7829], ["O", 0.916, 0.8527, 0.5614], ["O", 0.8562, 0.93, 0.7486], ["O", 0.1621, 0.4361, 0.8885], ["O", 0.8989, 0.3963, 0.9793], ["Y", 0.9197, 0.3448, 0.5182], ["O", 0.6666, 0.9569, 0.5441], ["O", 0.8176, 0.0213, 0.6175], ["Y", 0.0338, 0.8017, 0.8796], ["O", 0.6238, 0.6272, 0.4578], ["O", 0.2131, 0.8974, 0.5969], ["Y", 0.7482, 0.7579, 0.738], ["O", 0.4488, 0.3131, 0.6572], ["O", 0.3295, 0.9882, 0.6727], ["O", 0.3792, 0.1474, 0.8987], ["O", 0.0864, 0.0284, 0.5412], ["O", 0.5803, 0.3065, 0.5395], ["O", 0.2074, 0.8128, 0.7279], ["Y", 0.5769, 0.5079, 0.7798], ["Y", 0.7567, 0.7506, 0.9365], ["Y", 0.2032, 0.5138, 0.5079], ["O", 0.5306, 0.7177, 0.9538], ["O", 0.8628, 0.4458, 0.8079], ["O", 0.5871, 0.143, 0.974], ["O", 0.676, 0.6892, 0.7969], ["Y", 0.269, 0.0399, 0.8523], ["O", 0.8996, 0.1946, 0.8061], ["Y", 0.9549, 0.666, 0.6599], ["O", 0.8012, 0.4878, 0.543], ["Y", 0.834, 0.3073, 0.7535], ["Y", 0.045, 0.324, 0.8302], ["O", 0.0968, 0.6471, 0.5488], ["Y", 0.9034, 0.6681, 0.5401], ["Y", 0.024, 0.9877, 0.6028], ["O", 0.1387, 0.6413, 0.6446], ["O", 0.3839, 0.0827, 0.7986], ["O", 0.3219, 0.5008, 0.5688], ["O", 0.1309, 0.1297, 0.4584], ["Y", 0.1984, 0.1818, 0.5298], ["O", 0.7244, 0.1601, 0.8868], ["O", 0.5549, 0.1108, 0.7107], ["Y", 0.9424, 0.9921, 0.8049], ["O", 0.3882, 0.8288, 0.5448], ["O", 0.3902, 0.6699, 0.6646], ["O", 0.5465, 0.1349, 0.6091], ["Y", 0.8752, 0.9951, 0.6862], ["O", 0.0739, 0.2282, 0.9536], ["Y", 0.9943, 0.4783, 0.9228], ["Y", 0.4759, 0.2391, 0.4856], ["O", 0.4695, 0.9113, 0.8764], ["O", 0.943, 0.9773, 0.8727], ["O", 0.3671, 0.8805, 0.9829], ["O", 0.718, 0.8635, 0.6784], ["O", 0.9179, 0.6712, 0.7263], ["O", 0.0147, 0.4996, 0.4821], ["Y", 0.4023, 0.0005, 0.5845], ["O", 0.6147, 0.1326, 0.4494]]}, "structure_after_r2scan": {"lattice_angstrom": [[11.115, 0.0, 0.0], [0.0, 11.115, 0.0], [0.0, 0.0, 32.469]], "sites_fractional": [["Ga", 0.0608, 0.9926, 0.4335], ["Ga", 0.2147, 0.2486, 0.4309], ["Ga", 0.9535, 0.4569, 0.429], ["Ga", 0.3058, 0.774, 0.434], ["Ga", 0.5121, 0.004, 0.4205], ["Ga", 0.7401, 0.2319, 0.4241], ["Ga", 0.531, 0.5127, 0.4258], ["Ga", 0.7366, 0.7319, 0.435], ["P", 0.1106, 0.374, 0.3856], ["As", 0.3698, 0.1374, 0.3872], ["P", 0.1547, 0.8691, 0.3863], ["As", 0.3825, 0.622, 0.3864], ["P", 0.6317, 0.3727, 0.3824], ["As", 0.8863, 0.1015, 0.3906], ["P", 0.636, 0.8698, 0.385], ["As", 0.8735, 0.6246, 0.3889], ["Ga", 0.9979, 0.2403, 0.3441], ["Ga", 0.2503, 0.0047, 0.3423], ["Ga", 0.0108, 0.7516, 0.3459], ["Ga", 0.2428, 0.4998, 0.3443], ["Ga", 0.5041, 0.2524, 0.3424], ["Ga", 0.7509, 0.9991, 0.3432], ["Ga", 0.5067, 0.7496, 0.3429], ["Ga", 0.749, 0.5039, 0.3421], ["P", 0.125, 0.125, 0.2995], ["As", 0.375, 0.375, 0.2995], ["P", 0.125, 0.625, 0.2995], ["As", 0.375, 0.875, 0.2995], ["P", 0.625, 0.125, 0.2995], ["As", 0.875, 0.375, 0.2995], ["P", 0.625, 0.625, 0.2995], ["As", 0.875, 0.875, 0.2995], ["Ga", 0.0044, 0.0, 0.2567], ["Ga", 0.2456, 0.25, 0.2567], ["Ga", 0.0044, 0.5, 0.2567], ["Ga", 0.2456, 0.75, 0.2567], ["Ga", 0.5044, 0.0, 0.2567], ["Ga", 0.7456, 0.25, 0.2567], ["Ga", 0.5044, 0.5, 0.2567], ["Ga", 0.7456, 0.75, 0.2567], ["P", 0.125, 0.375, 0.214], ["As", 0.375, 0.125, 0.214], ["P", 0.125, 0.875, 0.214], ["As", 0.375, 0.625, 0.214], ["P", 0.625, 0.375, 0.214], ["As", 0.875, 0.125, 0.214], ["P", 0.625, 0.875, 0.214], ["As", 0.875, 0.625, 0.214], ["Ga", 0.0044, 0.25, 0.1712], ["Ga", 0.2456, 0.0, 0.1712], ["Ga", 0.0044, 0.75, 0.1712], ["Ga", 0.2456, 0.5, 0.1712], ["Ga", 0.5044, 0.25, 0.1712], ["Ga", 0.7456, 0.0, 0.1712], ["Ga", 0.5044, 0.75, 0.1712], ["Ga", 0.7456, 0.5, 0.1712], ["P", 0.125, 0.125, 0.1284], ["As", 0.375, 0.375, 0.1284], ["P", 0.125, 0.625, 0.1284], ["As", 0.375, 0.875, 0.1284], ["P", 0.625, 0.125, 0.1284], ["As", 0.875, 0.375, 0.1284], ["P", 0.625, 0.625, 0.1284], ["As", 0.875, 0.875, 0.1284], ["Ga", 0.9973, 0.0028, 0.0833], ["Ga", 0.2449, 0.2502, 0.0867], ["Ga", 0.9975, 0.5075, 0.0863], ["Ga", 0.2441, 0.7492, 0.0867], ["Ga", 0.4987, 0.009, 0.0856], ["Ga", 0.7455, 0.2468, 0.0832], ["Ga", 0.5068, 0.498, 0.085], ["Ga", 0.7443, 0.7531, 0.0852], ["P", 0.1196, 0.3741, 0.0459], ["As", 0.3759, 0.1456, 0.0392], ["P", 0.119, 0.8682, 0.0422], ["As", 0.3756, 0.627, 0.0424], ["P", 0.6253, 0.3757, 0.0405], ["As", 0.865, 0.1196, 0.0351], ["P", 0.6195, 0.8837, 0.044], ["As", 0.8741, 0.6327, 0.041], ["Ga", 0.9912, 0.2695, 0.0003], ["Ga", 0.2761, 0.9731, 0.0136], ["Ga", 0.0162, 0.7377, 0.9937], ["Ga", 0.2105, 0.5287, 0.0101], ["Ga", 0.5042, 0.2757, 0.9897], ["Ga", 0.6938, 0.023, 0.9935], ["Ga", 0.4887, 0.7746, 0.0022], ["Ga", 0.7685, 0.4804, 0.9999], ["O", 0.8389, 0.3455, 0.4511], ["O", 0.6842, 0.4146, 0.6763], ["Y", 0.6029, 0.5054, 0.5218], ["Y", 0.5038, 0.4946, 0.6761], ["Y", 0.5281, 0.7496, 0.8363], ["O", 0.2704, 0.3169, 0.4795], ["O", 0.5765, 0.6224, 0.7228], ["O", 0.2058, 0.3705, 0.8022], ["Y", 0.7367, 0.3089, 0.8454], ["O", 0.5861, 0.6847, 0.5477], ["O", 0.1221, 0.1728, 0.8704], ["O", 0.1334, 0.6803, 0.8338], ["Y", 0.0683, 0.7239, 0.7691], ["O", 0.9085, 0.33, 0.8851], ["Y", 0.1725, 0.8297, 0.529], ["O", 0.8436, 0.1619, 0.5209], ["O", 0.5475, 0.5028, 0.6039], ["O", 0.946, 0.8078, 0.9507], ["Y", 0.7149, 0.852, 0.6033], ["O", 0.4244, 0.6238, 0.7981], ["O", 0.2027, 0.5803, 0.7573], ["O", 0.5141, 0.8584, 0.6167], ["O", 0.6233, 0.4661, 0.8553], ["O", 0.0909, 0.3582, 0.547], ["O", 0.6677, 0.701, 0.8801], ["Y", 0.1992, 0.39, 0.7347], ["O", 0.0015, 0.8614, 0.6564], ["Y", 0.2403, 0.2694, 0.9166], ["O", 0.4022, 0.6354, 0.881], ["O", 0.0521, 0.1202, 0.6526], ["O", 0.1322, 0.9617, 0.7964], ["Y", 0.8115, 0.6166, 0.8373], ["O", 0.7147, 0.5488, 0.9528], ["O", 0.6922, 0.9374, 0.9457], ["O", 0.2466, 0.6983, 0.4794], ["O", 0.817, 0.1868, 0.6975], ["O", 0.2816, 0.1885, 0.592], ["O", 0.4252, 0.4204, 0.7384], ["Y", 0.6384, 0.2241, 0.6628], ["Y", 0.7523, 0.4729, 0.6132], ["O", 0.7773, 0.7945, 0.4854], ["Y", 0.1394, 0.4805, 0.6072], ["O", 0.4329, 0.37, 0.9503], ["O", 0.2751, 0.1929, 0.7275], ["Y", 0.9324, 0.1373, 0.9033], ["O", 0.1121, 0.6045, 0.9739], ["Y", 0.4604, 0.2173, 0.7564], ["O", 0.2042, 0.8821, 0.8931], ["Y", 0.5513, 0.8323, 0.5075], ["O", 0.9193, 0.7768, 0.8169], ["Y", 0.8774, 0.9681, 0.5086], ["Y", 0.3592, 0.7966, 0.9168], ["O", 0.4296, 0.8837, 0.4513], ["Y", 0.563, 0.0613, 0.9073], ["O", 0.004, 0.3441, 0.7286], ["Y", 0.2617, 0.5461, 0.8297], ["O", 0.3782, 0.1057, 0.5224], ["O", 0.0301, 0.8883, 0.4753], ["Y", 0.4345, 0.322, 0.5902], ["Y", 0.2755, 0.9902, 0.7475], ["O", 0.4893, 0.4323, 0.4724], ["O", 0.4422, 0.8646, 0.7416], ["Y", 0.2054, 0.8159, 0.6576], ["O", 0.9135, 0.6302, 0.8957], ["Y", 0.9637, 0.2939, 0.6637], ["Y", 0.434, 0.6787, 0.5928], ["Y", 0.3669, 0.6846, 0.7344], ["O", 0.8102, 0.672, 0.6065], ["Y", 0.5473, 0.5333, 0.9138], ["O", 0.9468, 0.4719, 0.6311], ["O", 0.7753, 0.2792, 0.6106], ["Y", 0.5133, 0.9301, 0.6835], ["Y", 0.6999, 0.146, 0.5678], ["O", 0.1644, 0.3594, 0.6604], ["Y", 0.2548, 0.18, 0.6598], ["O", 0.6384, 0.3074, 0.7816], ["O", 0.9076, 0.8543, 0.5606], ["O", 0.8471, 0.9303, 0.7481], ["O", 0.155, 0.429, 0.8876], ["O", 0.8965, 0.3915, 0.9793], ["Y", 0.9115, 0.3458, 0.5173], ["O", 0.6612, 0.9575, 0.5429], ["O", 0.8084, 0.0227, 0.6168], ["Y", 0.0304, 0.7962, 0.8785], ["O", 0.6206, 0.6262, 0.4561], ["O", 0.2035, 0.8967, 0.5951], ["Y", 0.7419, 0.7575, 0.7373], ["O", 0.4413, 0.3133, 0.6558], ["O", 0.3227, 0.9872, 0.6695], ["O", 0.3738, 0.1393, 0.8984], ["O", 0.0753, 0.0311, 0.5397], ["O", 0.572, 0.3043, 0.5385], ["O", 0.2001, 0.8109, 0.7262], ["Y", 0.5716, 0.5047, 0.7779], ["Y", 0.7535, 0.7449, 0.9361], ["Y", 0.1946, 0.5145, 0.5075], ["O", 0.5299, 0.7125, 0.953], ["O", 0.862, 0.439, 0.8082], ["O", 0.5889, 0.1412, 0.9723], ["O", 0.6724, 0.6817, 0.7955], ["Y", 0.2652, 0.0329, 0.8516], ["O", 0.8972, 0.1885, 0.8067], ["Y", 0.9467, 0.6662, 0.6584], ["O", 0.7923, 0.4893, 0.5412], ["Y", 0.8322, 0.2983, 0.7543], ["Y", 0.0419, 0.3208, 0.8312], ["O", 0.087, 0.6488, 0.5461], ["Y", 0.8928, 0.6705, 0.5394], ["Y", 0.0155, 0.9887, 0.6019], ["O", 0.1294, 0.6428, 0.6419], ["O", 0.3771, 0.08, 0.7973], ["O", 0.3134, 0.5009, 0.5672], ["O", 0.1268, 0.1294, 0.4563], ["Y", 0.1909, 0.1823, 0.5292], ["O", 0.7198, 0.152, 0.8851], ["O", 0.548, 0.11, 0.7091], ["Y", 0.9377, 0.9862, 0.8046], ["O", 0.3801, 0.8293, 0.5437], ["O", 0.3818, 0.6689, 0.6627], ["O", 0.538, 0.1355, 0.6078], ["Y", 0.8665, 0.9948, 0.6855], ["O", 0.0704, 0.2241, 0.9531], ["Y", 0.9888, 0.4729, 0.9229], ["Y", 0.4695, 0.2376, 0.485], ["O", 0.4654, 0.9044, 0.8752], ["O", 0.9413, 0.9725, 0.872], ["O", 0.3684, 0.8805, 0.981], ["O", 0.7113, 0.8615, 0.6771], ["O", 0.9114, 0.6724, 0.7248], ["O", 0.0104, 0.4941, 0.48], ["Y", 0.3924, 0.0001, 0.5843], ["O", 0.6083, 0.1333, 0.4472]]}, "definitions": "The barrier for holes is the channel's valence edge less the insulator's, and that for electrons is the insulator's conduction edge less the channel's. By our own rule, the glass's valence edge passes over one filled level for every 20 anions, which in oxides usually puts it 0.2 to 0.7 eV under the highest, and with nitrogen can put it further. Its conduction edge passes over up to as many empty levels that are spread over fewer than ten atoms.", "run_times": ["r²SCAN and HSE06 on the channel's crystal in our DFT code (8 atoms): 49 s on 16 vCPUs (AMD EPYC).", "melt, quench and vibrations of the glass with PET-MAD, 6 runs (100 atoms): 794 to 1,457 s each on 4 vCPUs (AMD EPYC, Intel Xeon).", "r²SCAN relaxation of the glass in our DFT code, 6 runs (100 atoms): 71 to 793 s each on 16 vCPUs (AMD EPYC, Intel Xeon).", "levels of the glass in our DFT code, once with HSE06 and twice with dielectric-dependent PBE0, 6 runs (100 atoms): 268 to 374 s each on 16 vCPUs (AMD EPYC, Intel Xeon).", "melt and quench of the insulator on the channel with PET-MAD, 10 runs (220 atoms): 635 to 1,402 s each on 16 vCPUs (AMD EPYC, Intel Xeon).", "r²SCAN relaxation of the stack in our DFT code, 10 runs (220 atoms): 168 to 568 s each on 16 vCPUs (AMD EPYC, Intel Xeon)."]}